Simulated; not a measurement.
{"material": "A free film of antipolar orthorhombic (Pbca) ZrO2 with (201) faces, 3 layers of cations thick, at its crystal's own lattice, bare", "series": ["A free film of antipolar orthorhombic (Pbca) ZrO2 with (201) faces, at its crystal's own lattice, bare. What changes is the thickness.", "A free film of ZrO2 with faces that come from the fluorite cube's {110}, 3 layers of cations thick, at its crystal's own lattice, bare. What changes is the phase and its face.", "A free film of a compound in the phase antipolar orthorhombic (Pbca) with (201) faces, 3 layers of cations thick, at its crystal's own lattice, bare. What changes is the compound."], "method": "Plane-wave PAW DFT in VASP 6.6.1, with static nuclei and a 600 eV cutoff, on a neutral periodic film of Zr12O24 with 14 Å of vacuum and a dipole correction. It was cut from the crystal's r²SCAN+rVV10 structure (indexed on a cell of 10.068, 5.263 and 5.085 Å at 90.0°, 90.0° and 90.0°), with a face of 5.263 × 14.311 Å at 90.0°. Energies are on a 2×1 k-mesh that is shifted off Γ. Levels are on a 2×2 one with Γ, which can miss a band's edge, and so are HSE06's energies, as differences from r²SCAN+rVV10's. One-shot HSE06 is HSE06's energy and levels on r²SCAN+rVV10's orbitals, without self-consistency. There is no vibrational energy, substrate or electrode. The learned potential PET-MAD, with an electrostatic term of ours, relaxed 2543 arrangements of a face on 5 cuts of the crystal, with the inside held, and then 144 whole films. It also relaxed 9 starts made from the forms that like films take at another thickness or strain, in a smaller cell or in a like compound. This film comes from such a start. With steps from PET-MAD, r²SCAN+rVV10 relaxed 10 structures, and this is the lowest that keeps the phase. The others ended +0.00, +0.07, -1.41, -1.42, -1.42, -2.13, -2.17, -2.49 and -2.61 eV from it. One that only DFT keeps may have little or no barrier against leaving its phase. No larger cell was searched, and no other phase unless this film or a like one fell into it. Every atom was free, with no symmetry. The other functionals' values are single points on that structure and on its crystal's. By our own marks, a film keeps its phase if at most a twentieth of its middle layers' bonds break, as few are new, and as vectors they lie within 0.35 Å of the crystal's on average. A bond that moves by over 1.2 Å counts as broken.", "known_errors": ["r²SCAN+rVV10's bare surface energies, as means over Wulff shapes, against 17 measured on oxides, nearly all by calorimetry on powders: 28% off on average (our mark is 25%), and 7 are too large in size; the changes between them are 79% off (mark 50%), and 37 of 49 go the right way. This missed our marks. The measurements disagree too: monoclinic ZrO2 has 3.45 J/m² by its heat of solution (Radha et al., 2009), and 1.93 by that of adsorbing water (Drazin and Castro, 2015).", "r²SCAN+rVV10's shifts of the outer atoms, against 18 from diffraction on TiO2, Al2O3, MgO and ZnO: 64% off on average (our mark is 40%), and 12 are too large in size; 16 of 18 have the right sign. This missed our marks.", "The crystals' ionisation energies in HSE06, one-shot or self-consistent, against 9 from photoemission on oxides and GaN: 7% off on average (our mark is 10%), and 3 are too large in size; the changes between them are 71% off (mark 50%), and 24 of 27 go the right way. This missed our marks.", "A search with twice the effort, from another seed, found a lower form, by over 0.02 J/m², in 0 of 40 bare films that keep their phase. The largest gain was 0.00 J/m², or 0% of their mean surface energy.", "The records give the forms so found, but a film with no such start may have missed as much.", "In PBEsol, Quantum ESPRESSO's energies for each area differ from VASP's by 1.1% on average, in 82 of our bare films.", "On average over the 319 of our bare ZrO2 films that had both, one-shot HSE06 differs from self-consistent HSE06 by 0.2% in the energy for each area, +0.05 eV (+0.6%) in the ionisation energy and +0.12 eV (+2.4%) in the gap."], "doubts": ["Some of these results are doubtful; see the notes after them."], "thickness_at_the_crystal's_density_nm": 0.54, "r²SCAN+rVV10_phase": "Of the 28 bonds that its middle has as cut, it has broken 0, and it has made 1 new. As vectors they lie 0.33 Å from the crystal's. The coordination there is 4.8. So it keeps its phase. It is only metastable, as another film that was found lies 2.61 eV a cell (218 meV per cation) lower in r²SCAN+rVV10, at the same lattice. Of the 28 bonds that that one's middle has as cut, it has broken 7, and it has made 0 new. As vectors they lie 0.72 Å from the crystal's. The coordination there is 5.5. So it has left its phase, as it was cut.", "energies": {"about": "The film's energy over that of its crystal, for the area of its two faces, so it's their mean.", "surface_energy_J_per_m2": {"r²SCAN+rVV10": 1.877, "r²SCAN": 1.63, "PBEsol": 1.528, "LDA": 1.808, "one-shot HSE06": 1.479, "HSE06": 1.478, "spread_as_percent_of_the_main_value": 21}, "the_compound's_usual_phase": "monoclinic (P2₁/c)", "the_film's_energy_over_that_phase's_crystal_meV_per_cation": {"r²SCAN+rVV10": 1491.2, "r²SCAN": 1316.7, "PBEsol": 1238.2, "LDA": 1442.6, "one-shot HSE06": 1213.6, "HSE06": 1213.2}, "its_own_crystal's_part_of_that_meV_per_cation": {"r²SCAN+rVV10": 21.0, "r²SCAN": 39.8, "PBEsol": 41.0, "LDA": 26.4, "one-shot HSE06": 54.5, "HSE06": 55.1}}, "r²SCAN+rVV10_stress": {"about": "The film's stress beyond its crystal's, as the mean of its two faces. It's positive where a face would shrink, and x is along the cell's first axis.", "surface_stress_N_per_m": {"xx": -0.92, "yy": 1.62, "xy": 0.53}}, "levels_eV": {"the_top's_vacuum_over_the_bottom's": {"r²SCAN+rVV10": -1.28, "r²SCAN": -1.28, "PBEsol": -1.22, "LDA": -1.21, "HSE06": -1.33}, "about_the_edges": "Against the vacuum beside each face. The film's own edges are its last filled and first empty levels, wherever in the film they lie. The crystal's edges are those of the bulk, placed by the mean potential at the middle layers' cations, so they leave out surface states and confinement.", "the_film's_own_edges": {"r²SCAN+rVV10": {"top": {"ionisation_energy": 5.91, "electron_affinity": 2.79}, "bottom": {"ionisation_energy": 7.19, "electron_affinity": 4.07}, "gap": 3.12}, "one-shot HSE06": {"top": {"ionisation_energy": 6.7, "electron_affinity": 2.39}, "bottom": {"ionisation_energy": 7.98, "electron_affinity": 3.67}, "gap": 4.31}, "HSE06": {"top": {"ionisation_energy": 6.61, "electron_affinity": 2.46}, "bottom": {"ionisation_energy": 7.94, "electron_affinity": 3.79}, "gap": 4.15}}, "the_crystal's_edges": {"r²SCAN+rVV10": {"top": {"ionisation_energy": 6.74, "electron_affinity": 2.38}, "bottom": {"ionisation_energy": 8.02, "electron_affinity": 3.66}, "gap": 4.36}, "one-shot HSE06": {"top": {"ionisation_energy": 7.5, "electron_affinity": 1.93}, "bottom": {"ionisation_energy": 8.78, "electron_affinity": 3.21}, "gap": 5.57}, "HSE06": {"top": {"ionisation_energy": 7.48, "electron_affinity": 2.01}, "bottom": {"ionisation_energy": 8.82, "electron_affinity": 3.34}, "gap": 5.48}}}, "r²SCAN+rVV10_structure": {"about": "Coordinations are Hoppe's effective ones, with their weighted bond lengths. An anion's charge is Bader's, with its hydrogens'. A face's anions are those down to 1.2 Å under its outer layer of cations.", "space_group_within_0.05_A": "P1", "its_cut_leaves_two_like_faces": false, "the_crystal": {"coordination": 6.8, "bond_A": 2.151, "bader_charge_e": 2.68, "anions": ["8 O on 3 cations at 2.12 Å, -1.34 e", "8 O on 4 cations at 2.19 Å, -1.35 e"]}, "layers_of_cations_from_the_top": {"coordination": [5.2, 4.8, 4.7], "bond_A": [2.079, 2.067, 2.048], "bader_charge_e": [2.6, 2.6, 2.55]}, "each_face's_anions_and_any_foreign_ones_inside": {"top": ["6 O on 2 cations at 1.99 Å, -1.27 e", "4 O on 3 cations at 2.11 Å, -1.30 e", "3 O on 4 cations at 2.24 Å, -1.36 e"], "bottom": ["1 O on 1 cation at 1.75 Å, -1.05 e", "3 O on 2 cations at 1.99 Å, -1.26 e", "5 O on 3 cations at 2.11 Å, -1.32 e", "1 O on 4 cations at 2.23 Å, -1.38 e"]}, "cell_A": [[5.263, 0.0, 0.0], [0.0, 14.311, 0.0], [0.0, 0.0, 21.3]], "fractional_positions": {"O": "0.7376 0.6747 0.6704; 0.2498 0.8850 0.6549; 0.7421 0.9001 0.6491; 0.1655 0.0732 0.6287; 0.6558 0.1372 0.6155; 0.0495 0.5075 0.5931; 0.2308 0.7294 0.5852; 0.7301 0.7738 0.5634; 0.2084 0.2693 0.5587; 0.3617 0.9404 0.5434; 0.8271 0.9975 0.5423; 0.6098 0.6029 0.5389; 0.7499 0.3096 0.5376; 0.2752 0.1124 0.4968; 0.1144 0.8137 0.4804; 0.3597 0.4027 0.4799; 0.7642 0.1487 0.4742; 0.8865 0.4769 0.4609; 0.6250 0.8597 0.4454; 0.4374 0.6475 0.4277; 0.2715 0.2317 0.4054; 0.2639 0.9970 0.4018; 0.7900 0.0170 0.3898; 0.0183 0.8120 0.3296", "Zr": "0.5199 0.7859 0.6444; 0.5008 0.0106 0.6198; 0.9131 0.6365 0.5942; 0.0227 0.8817 0.5752; 0.9731 0.1488 0.5688; 0.0324 0.4005 0.5336; 0.4615 0.2515 0.4892; 0.4511 0.7509 0.4882; 0.5529 0.0044 0.4646; 0.5470 0.5256 0.4637; 0.0658 0.1165 0.4143; 0.9847 0.8819 0.3968"}}, "notes_on_the_results": {"doubts": ["Any faces with which it leaves its phase are passed over, so its faces needn't be those that it has at other thicknesses.", "It was cut through a plane of cations, which left at least one face grooved or stepped, with its outer plane only partly filled. Its layers here are equal groups of cations in order of their heights as cut, and one may span two planes. It's so thin that our marks say little about its phase.", "No barrier towards the lower film was calculated, so this one may only rest on a shoulder on the way there."]}, "run_times": ["a crystal's r²SCAN+rVV10 relaxation in VASP, with steps from PET-MAD, 10 runs (12 to 24 atoms): 274 to 1,537 s each on 16 vCPUs (AMD EPYC, Intel Xeon).", "a search of the faces with the learned potential PET-MAD, 6 runs (36 atoms): 182 to 1,436 s each on 16 vCPUs (AMD EPYC, Intel Xeon).", "a film's r²SCAN+rVV10 relaxation in VASP, with steps from PET-MAD, 14 runs (36 atoms): 486 to 2,289 s each on 16 vCPUs (AMD EPYC, Intel Xeon).", "relaxations with the learned potential PET-MAD, 3 runs (36 atoms): 41 to 82 s each on 8 vCPUs (AMD EPYC, Intel Xeon).", "a film's single points in VASP, in r²SCAN+rVV10, r²SCAN, PBEsol and the LDA, with Bader's charges by critic2 (36 atoms): 633 s on 16 vCPUs (Intel Xeon).", "a film's one-shot HSE06 single point in VASP, after one in r²SCAN+rVV10 (36 atoms): 695 s on 16 vCPUs (Intel Xeon).", "a film's HSE06 single point in VASP, after one in r²SCAN+rVV10 (36 atoms): 2,812 s on 32 vCPUs (AMD EPYC).", "a crystal's single points in VASP, in r²SCAN+rVV10, r²SCAN, PBEsol and the LDA, with Bader's charges by critic2, 3 runs (12 to 24 atoms): 179 to 523 s each on 16 vCPUs (AMD EPYC).", "a crystal's one-shot HSE06 single point in VASP, after one in r²SCAN+rVV10, 2 runs (24 atoms): 330 to 877 s each on 16 vCPUs (AMD EPYC).", "a crystal's HSE06 single point in VASP, after one in r²SCAN+rVV10, 3 runs (12 to 24 atoms): 1,148 to 11,324 s each on 32 vCPUs (AMD EPYC).", "a crystal's one-shot HSE06 single point in VASP, after one in r²SCAN+rVV10 (12 atoms): 197 s on 8 vCPUs (AMD EPYC).", "a crystal's r²SCAN+rVV10 relaxation in VASP, with steps from PET-MAD, 2 runs (12 atoms): 330 to 446 s each on 8 vCPUs (Intel Xeon)."]}